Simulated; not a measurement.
{"formula": "Ba3Y2MoO9", "space_group": "Immm", "property": "effective masses", "method": {"name": "r²SCAN without spin–orbit coupling or phonons, as the bare bands' conductivity masses, averaged over each edge's carriers at 300 K", "program": "The DFT code and BoltzTraP2 26.3.1", "known_error": "In our tests against HSE06 with spin–orbit coupling, r²SCAN's mean masses were 8% off for the electrons of 12 semiconductors and 13% off for the holes of nine, which were mostly too light."}, "notes": ["A carrier's mass is the harmonic mean over directions.", "The distance to the next band is the least at one k-point, among the states within 0.1 eV of the edge.", "Values are capped at 50 mₑ. A heavier mass is only rough, and the interpolation's noise can make it far too light.", "Coordinates of k are in the reciprocal axes of the conventional cell.", "The remaining notes are on the crystal's structure and ground state.", "The gap in r²SCAN is typically 20 to 30% too narrow, by our tests."], "caution": "The crystal's structure or ground state is in some doubt; see the notes after the results.", "structure": {"cell": {"a": 6.029, "b": 8.54, "c": 18.07}, "sites": [["Ba", "4g", 0, 0.2381, 0], ["Ba", "8l", 0, 0.259, 0.3382], ["Y", "2b", 0, 0.5, 0.5], ["Y", "2c", 0.5, 0.5, 0], ["Y", "4i", 0, 0, 0.1719], ["Mo", "4j", 0.5, 0, 0.3348], ["O", "4h", 0, 0.2463, 0.5], ["O", "8l", 0, 0.2731, 0.1701], ["O", "8m", 0.2501, 0, 0.0899], ["O", "8m", 0.2698, 0, 0.2613], ["O", "8m", 0.2757, 0, 0.4108]], "relaxed_in": "r²SCAN", "starting_structure": "a calculated one from the Materials Project"}, "values": {"electron_mass_mₑ": 1.8, "electron_masses_by_direction_mₑ": {"along a": 0.73, "along c": 4.0, "along b": 18}, "electron_density_of_states_mass_mₑ": 3.1, "effective_density_of_conduction_states_at_300_K_per_cm3": 1.3e+20, "conduction_bottom_at": "zone-boundary point k = (0, 0, 1)", "distance_to_the_next_conduction_band_eV": 0.05, "hole_mass_mₑ": 0.82, "hole_masses_by_direction_mₑ": {"along b": 0.27, "along a": "over 50", "along c": "over 50"}, "hole_density_of_states_mass_mₑ": 5.4, "effective_density_of_valence_states_at_300_K_per_cm3": 3.1e+20, "valence_top_at": "near k = (0.36, 0, 1)", "distance_to_the_next_valence_band_eV": 0.34}, "ground_state": {"method": "r²SCAN", "program": "dft", "energy_above_hull_meV_per_atom": 22, "magnetic_order": "none"}, "notes_on_the_results": {"notes": ["Holes, whose edge lies at a point near k = (0.36, 0, 1): 0.27 mₑ along b, 190 along a and 220 along c, with a harmonic mean of 0.82. Their density-of-states mass, with all bands and valleys, is 5.38 mₑ. At the edge's own wavevector, the next band lies 0.66 eV lower. Among the states within 0.1 eV of the edge, that vertical distance falls to about 0.34 eV.", "The remaining notes are on the crystal's structure and ground state.", "The crystal lies 22 meV per atom above another structure of this formula, one built by analogy with a form of Ba₃Er₂MoO₉, in space group C2/c."]}, "run_times": {"this_property": ["r²SCAN single point with band energies, 5 runs (30 atoms, 24 k-points): from 14 s (bands at 30 k-points) to 87 s (bands at 320 k-points) on 16 vCPUs (AMD EPYC), summing to 3.9 min.", "r²SCAN single point with band energies (30 atoms, 24 k-points, bands at 1 k-point): 17 s on 4 vCPUs (AMD EPYC).", "BoltzTraP2, band interpolation and Boltzmann transport (30 atoms, 7 bands, 427 irreducible k-points): 5 s on 4 vCPUs (AMD EPYC).", "Together these used 64 vCPU-minutes."]}}